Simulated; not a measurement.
{"formula": "C4H8ClF2NO2", "space_group": "P2_1/c", "property": "orbital make-up of the electronic states", "method": {"name": "r²SCAN+rVV10, with Löwdin's projections of the states", "program": "our DFT code", "known_error": "In our tests on 61 crystals, our DFT code and VASP agreed within 0.05 eV on a centre and 1 point on a share nine times in ten, but another choice of orbitals often changes a share by 10 to 60% of itself, and typically moves a centre by 0.1 eV, or by 0.3 for an early metal's d and 0.7 for a metal's p."}, "notes": ["Our DFT code projects the states on free atoms' orbitals, made orthogonal by Löwdin's method, and our own script averages over energy, so counts and shares are approximate.", "A shell's centre is the mean energy of the middle 80% of its filled states, over all its element's atoms, and its marks are the means around their 10% and 90% points. Its count includes its share of the bonds, so a formally empty shell has one too.", "What a shell has below the lowest energy that is counted, as in the 2s bands of N, O and F, is left out, so its count can be short.", "Energies are from the valence-band top, and states are counted down to −12 eV. A shell may have gaps between its marks, so its centre is a mean and needn't be a level. Weight in a distant band can pull a mark far out, and the centre too.", "The shares of the highest filled and the lowest empty state are means over any states that are degenerate with them. Those within 0.3 eV can differ, since a flatter band nearby can outweigh that state.", "The rest of the states lies in shells that aren't named, such as most elements' outer s, or in no orbital, as between the atoms.", "The remaining notes are on the crystal's structure and ground state.", "In a crystal of molecules, the gap in r²SCAN+rVV10 was typically 35 to 45% narrower than by G₀W₀ in our tests."], "values": {"filled_shells": {"C 2p": {"electrons_per_atom": 2.3, "centre_eV": -5.51, "lower_mark_eV": -8.8, "upper_mark_eV": -2.6}, "H 1s": {"electrons_per_atom": 0.5, "centre_eV": -5.74, "lower_mark_eV": -9.0, "upper_mark_eV": -3.1}, "O 2p": {"electrons_per_atom": 4.6, "centre_eV": -3.68, "lower_mark_eV": -8.0, "upper_mark_eV": -0.8}, "N 2p": {"electrons_per_atom": 3.9, "centre_eV": -7.08, "lower_mark_eV": -8.7, "upper_mark_eV": -4.3}, "Cl 3p": {"electrons_per_atom": 5.7, "centre_eV": -0.26, "lower_mark_eV": -1.0, "upper_mark_eV": 0.0}, "F 2p": {"electrons_per_atom": 5.3, "centre_eV": -5.17, "lower_mark_eV": -8.9, "upper_mark_eV": -3.0}}, "shares_within_0.3_eV_of_the_valence_band_top_percent": {"Cl 3p": 91, "O 2p": 4, "C 2p": 2, "N 2p": 1, "the rest": 1}, "shares_within_0.3_eV_of_the_conduction_band_bottom_percent": {"C 2p": 52, "O 2p": 32, "H 1s": 10, "the rest": 6}, "shares_of_the_highest_filled_state_percent": {"Cl 3p": 95, "O 2p": 2, "C 2p": 1, "the rest": 1}, "shares_of_the_lowest_empty_state_percent": {"C 2p": 51, "O 2p": 30, "H 1s": 12, "F 2p": 1, "the rest": 6}}, "structure": {"cell": {"a": 4.658, "b": 15.775, "c": 8.844, "beta": 96.97}, "sites": [["C", "4e", 0.062, 0.1404, 0.0571], ["C", "4e", 0.172, 0.1942, 0.9358], ["C", "4e", 0.2895, 0.0941, 0.1612], ["C", "4e", 0.3232, 0.1458, 0.8218], ["H", "4e", -0.0133, 0.2275, 0.875], ["H", "4e", 0.0126, -0.0019, 0.2238], ["H", "4e", 0.0459, 0.0779, 0.3465], ["H", "4e", 0.314, 0.0095, 0.3428], ["H", "4e", 0.317, 0.243, 0.9886], ["H", "4e", 0.4111, 0.0523, 0.0949], ["H", "4e", 0.4353, 0.1398, 0.2224], ["H", "4e", 0.4365, 0.664, 0.8368], ["O", "4e", 0.3104, 0.0691, 0.803], ["O", "4e", 0.4743, 0.1968, 0.7442], ["N", "4e", 0.1579, 0.0423, 0.2739], ["Cl", "4e", 0.268, 0.6134, 0.0045], ["F", "4e", 0.0939, 0.6911, 0.3561], ["F", "4e", 0.1387, 0.5827, 0.5098]], "relaxed_in": "r²SCAN+rVV10", "starting_structure": "a measured one from the Crystallography Open Database"}, "ground_state": {"method": "r²SCAN+rVV10", "program": "our DFT code", "energy_above_hull_meV_per_atom": 147, "magnetic_order": "none"}, "notes_on_the_results": {"notes": ["The remaining notes are on the crystal's structure and ground state.", "Its volume ends 5% smaller than in the measured structure from which it began. The calculation leaves out thermal and zero-point expansion."]}, "run_times": {"this_property": ["Our DFT code, r²SCAN+rVV10 single point with density of states (72 atoms, 54 k-points, 336-point k-mesh for the density of states): 80 s on 16 vCPUs (AMD EPYC)."]}}